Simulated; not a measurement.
{"formula": "Sc2N", "space_group": "R-3m", "property": "optical response and colour of a metal", "method": {"name": "r²SCAN", "program": "dft", "known_error": "In our tests on 21 metals, its reflectance near 633 nm missed the measured one by 4 percentage points in the median, but by 19 to 28 in copper, TiN and AuAl₂, and in an earlier test by 38 in VN."}, "notes": ["The spectrum is that of independent particles, without local fields or spin–orbit coupling. The free electrons' damping isn't calculated, but taken as 0.1 eV. The transitions between bands are smeared by 0.1 eV, and their lifetimes, which would smooth peaks and dips, are left out.", "A reflectance is a flat surface's at normal incidence, and the colour is that of its mirror reflection in daylight. They and ε are means over polarisations. The film is free-standing and has that mean ε, and the sunlight is AM1.5G. The sphere is far smaller than the wavelength, and a value for a range is a mean over photon energy.", "These are the figures of the magnetic order that is given, and can change much with that order. The plasma energy and colour can be far off if the moments are false.", "The lowest plasmon is taken as the first energy at which ε₁ rises through zero with an ε₂ under 2, or under 5 if that zero is sharp. The strongest peak of energy loss can lie far higher. Over 8 eV ε₁ often grazes zero, so the plasmon can be many eV wide, and another zero could have counted. Its energy hasn't been tested against measurement."], "caution": "The crystal's structure or ground state is in some doubt; see the notes after the results.", "values": {"unscreened_plasma_energy_of_free_electrons_eV": 2.57, "least_unscreened_plasma_energy_over_polarisations_eV": 0.55, "polarisation_of_plasmon_and_onset": "across c", "lowest_plasmon_eV": 12.89, "interband_onset_eV": null, "reflectance_percent": {"450 nm": 29, "550 nm": 30, "633 nm": 39, "650 nm": 42}, "permittivity_at_633_nm": {"ε1": 0.68, "ε2": 6.4}, "interband_ε2": {"0.5 eV": 30, "0.75 eV": 25, "1 eV": 19, "1.25 eV": 21, "1.5 eV": 13, "2 eV": 6.2, "3 eV": 5.5, "5 eV": 6.6}, "colour_CIELAB": {"L*": 63, "a*": 5, "b*": 5, "C*": 7}, "sunlight_absorbed_by_an_opaque_piece_percent": 56, "daylight_through_a_10_nm_film_percent": 53, "width_of_hyperbolic_range_eV": 0.0, "absorption_of_a_small_sphere_in_water_um2_per_um3": {"400 to 700 nm": 24, "700 to 1350 nm": 9.2}, "mean_interband_ε2_from_800_to_2500_nm": 21}, "structure": {"cell": {"a": 3.22, "c": 32.254}, "sites": [["Sc", "6c", 0, 0, 0.1287], ["Sc", "6c", 0, 0, 0.2956], ["N", "3a", 0, 0, 0], ["N", "3b", 0, 0, 0.5]], "relaxed_in": "r²SCAN", "starting_structure": "a calculated one from the Alexandria database"}, "ground_state": {"method": "r²SCAN", "program": "dft", "energy_above_hull_meV_per_atom": 53, "magnetic_order": "ferrimagnetic", "kind_of_order_is_decided_in_this_method": false}, "notes_on_the_results": {"notes": ["The free electrons' plasma energy is 2.57 eV (3.1 across c and 0.5 along c). The plasmon is given for light polarised across c, where the crystal conducts best. That polarisation's ε₁ first rises through zero at 1.07 eV, but with an ε₂ of 20 that is too damped to count as a plasmon. The lowest zero that is sharp, or has little loss, is the plasmon at 12.89 eV.", "Up to 8 eV, the mean ε₂ of the transitions between bands has local peaks of 30 at 0.5 eV and 7.4 at 4.7 eV. For light polarised across c, the ε₂ of the transitions between bands is already over 1 at 0.3 eV, the lowest energy that is looked at, so no onset is given. A clear window, in which it stays under 1 just above the plasmon, is looked for only where the plasmon lies under 5 eV.", "At 633 nm, by axis, ε is −2.0 + 5.5i across c and 6.1 + 8.3i along c. Depending on the polarisation, it reflects 42% across c and 33% along c, a contrast of 10 points by the unrounded values.", "Between 0.5 and 5 eV, a small sphere of it in water absorbs with its most prominent peak at 1.98 eV, where its cross-section for each volume is 27 μm² per μm³ and ε is −1.8 + 5.4i for the polarisation that absorbs most. By 5 eV that cross-section has risen further, to 44. The sphere's plasmon needs ε₁ near −3.5 and a small ε₂.", "From 1.21 eV to 2.17 eV, ε₁ is negative for one polarisation and positive for another, and that is the widest of several such stretches. But to count as hyperbolic it has to be larger in size than ε₂ in both, and no such range is 0.05 eV wide. Within that stretch it comes nearest at 1.70 eV, where ε is −5.6 + 8.2i across c and 5.5 + 8.2i along c.", "The remaining notes are on the crystal's structure and ground state.", "DFT often gives a metal weak moments that the real one lacks, so this one's may not be real."]}, "run_times": {"this_property": ["r²SCAN single point with independent-particle optics (6 atoms, 1,024 k-points, 50 empty bands, spin-polarised): 18 min on 4 vCPUs (AMD EPYC)."]}}